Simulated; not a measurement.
{"material": "amorphous SiO₂/largely crystalline HfO₂ with an oxide layer of 50% B and 50% Ca, at 10.9×10¹⁴ cations/cm²", "family": "thinner and thicker dipole layers between amorphous silica and largely crystalline hafnia", "design": {"dopant": "B", "codopant": "Ca", "share": 50, "cations": 12}, "added_cations_1e14_per_cm2": {"B": 5.44, "Ca": 5.44}, "method": "Learned potentials made this structure. NEP89 quenched the two films, and PET-MAD relaxed them, and then, with every mass set to 25 u, melted the middle of the stack at 5000 K, held it at 3200 K for 4.5 ps, cooled it to 1400 K in 9 ps and then to 100 K, and relaxed it. r²SCAN at 500 eV (PAW, Γ point, dipole correction) then relaxed it for up to 12 steps, towards 0.12 eV/Å. Atoms tagged 0 stayed where the potentials put them, and those tagged 2 moved as one body. The undoped stacks' and crystalline oxides' values were calculated beforehand in the DFT code, with the same PAW files. A threshold shift is the vacuum step of a blank, which is the same stack with a layer of HfO₂, less this stack's. The blank's layer has as many cations as this one. What HSE06 adds to the blank is taken from a blank with eight. No cell was tested for whether bonds still join the silica to the hafnia.", "check_against_measurements": "At this dose the method failed its check. With La, Al and Y, mean shifts from the blank were 0.37 V off, where predicting no shift gives 0.29, though the three came out in the measured order. From the stack with no layer, which wasn't the check's zero, they were 0.20 V off. The measured values were interpolated or scaled from other doses, and the other elements and quantities are unchecked at this one. No measured shift was compared for B. No measured shift was compared for Ca.", "limits": "There is no silicon channel, gate metal or fixed charge, and the layer was put at the interface by hand. The potentials have no explicit long-range electrostatics. PET-MAD's energies favour large dipoles more than r²SCAN's do, so it probably exaggerates differences between layers. The slab's free faces can set its gap. The melt's height is fixed by an assumed volume for each oxide, which the added thickness mostly repeats.", "note": "This is one small glass. Its step scatters from glass to glass by 0.6 to 1.2 V, depending on the layer, so only the mean of many is a prediction. A state's shares are as the DFT code divides it among the atoms, and another division would give other shares.", "zero_of_the_shifts": "The blank only adds HfO₂ to HfO₂, which should shift nothing, yet its vacuum step lies 0.41 ± 0.05 V from that of the stack with no layer, for an unknown cause. So the zero of these shifts is unsure by about that much, and those from the blank were mostly more negative than the measured ones.", "threshold_shift_of_all_cells_V": {"mean": -0.853, "standard_error": 0.074, "cells": 128, "mean_from_the_stack_with_no_layer": -0.443}, "r2SCAN": {"vacuum_step_hafnia_less_silica_eV": -1.069, "slab_gap_eV": 4.076, "highest_filled_state_shares": {"O": 0.93, "Si": 0.0, "Hf": 0.01, "B": 0.03, "Ca": 0.03}, "lowest_empty_state_shares": {"O": 0.39, "Si": 0.0, "Hf": 0.61, "B": 0.0, "Ca": 0.0}, "threshold_shift_V": -0.913, "largest_force_left_eV_per_angstrom": 0.102, "dopants": {"B": {"effective_coordination_number": 2.9, "oxygen_bond_angstrom": 1.368, "share_of_its_oxygens_on_Si": 0.24, "share_of_its_oxygens_on_Hf": 0.47}, "Ca": {"effective_coordination_number": 4.81, "oxygen_bond_angstrom": 2.339, "share_of_its_oxygens_on_Si": 0.31, "share_of_its_oxygens_on_Hf": 0.54}}, "Si_O_Si_bridges": 43, "oxygens_on_one_Si": 10, "O_O_bonds": 0}, "structure_from_the_learned_potentials": {"cell_angstrom": [10.5, 10.5, 30.0], "elements": "O O O O Si O Si O O O O O Si O O Si Si Si O Si Si O O O Si O Si O O Si O O O Si O O O O O Si Si O O Si O O O O O Si Si O O O O O O Si Si O Si O O O Si Si O O Si O O Si O O Hf Hf O O O O O O O O O Hf Hf O Hf O Hf Hf Hf Hf O O Hf O Hf O O O O O O O O Hf Hf O Hf Hf Hf O O O Hf O O O O O O Hf O Hf O O O O O O Hf Hf O O O Hf O O O O Hf Hf B O O Ca B Ca O O B O Ca B O O B O Ca O O B O O O O O Ca Ca", "tags": "101100001101111010111001000011101101111100010001011101000000111001010010112112121122211212111222212212111212222211222221211211111212212111122212111111111111111111111111111", "positions_angstrom": [[2.63, 8.019, 10.445], [8.443, 6.073, 7.953], [6.342, 7.017, 12.614], [5.845, 0.622, 12.279], [9.724, 2.888, 8.435], [2.887, 0.908, 8.139], [4.263, 3.494, 7.107], [10.034, 6.24, 5.944], [0.594, 9.486, 10.237], [0.365, 1.53, 12.054], [4.219, 4.968, 6.44], [9.691, 6.361, 10.342], [3.563, 1.742, 9.372], [4.509, 6.321, 10.754], [1.065, 8.762, 15.124], [7.697, 0.242, 5.964], [9.896, 2.549, 11.27], [8.454, 5.959, 6.32], [6.18, 3.975, 12.656], [0.301, 5.153, 10.229], [7.809, 6.7, 13.342], [3.634, 6.554, 8.302], [2.22, 6.694, 6.138], [8.552, 2.855, 12.14], [1.938, 1.7, 7.053], [7.77, 4.581, 5.73], [6.352, 8.117, 6.224], [4.83, 7.526, 6.08], [7.056, 7.068, 10.112], [5.698, 10.401, 10.893], [7.64, 4.621, 10.294], [3.028, 2.708, 6.351], [8.912, 8.702, 8.989], [8.223, 6.034, 9.593], [8.655, 2.882, 7.247], [9.449, 2.039, 9.802], [5.179, 8.823, 11.047], [4.032, 8.306, 17.218], [2.532, 1.986, 10.618], [7.543, 4.162, 11.882], [7.491, 9.409, 8.608], [9.236, 10.458, 5.521], [0.541, 7.594, 8.038], [1.625, 8.919, 11.329], [6.641, 9.567, 5.492], [3.904, 3.24, 8.699], [10.012, 4.357, 9.069], [7.006, 10.1, 9.97], [6.643, 8.289, 7.807], [3.15, 6.603, 9.858], [5.772, 7.334, 11.08], [2.304, 10.21, 12.027], [7.672, 0.173, 7.599], [0.774, 8.024, 12.348], [0.144, 10.117, 7.806], [0.609, 8.67, 5.637], [5.844, 3.1, 6.936], [0.024, 8.908, 8.886], [0.727, 7.261, 6.438], [7.322, 1.73, 5.412], [10.188, 7.021, 17.337], [0.212, 4.011, 11.416], [1.853, 5.595, 10.067], [1.306, 0.767, 5.881], [0.179, 10.134, 6.175], [1.995, 1.312, 12.004], [0.671, 2.4, 7.854], [9.185, 5.73, 17.186], [3.73, 6.478, 6.704], [7.495, 7.1, 5.678], [4.753, 0.807, 9.888], [7.357, 3.101, 6.319], [7.51, 2.056, 20.397], [2.264, 8.963, 20.848], [7.432, 7.099, 24.16], [1.019, 3.424, 20.375], [2.152, 4.037, 18.893], [8.58, 1.85, 24.587], [5.669, 3.925, 16.354], [8.906, 3.601, 22.774], [7.464, 8.915, 20.782], [10.232, 8.819, 20.799], [3.329, 5.346, 24.585], [0.932, 3.597, 22.582], [0.893, 8.849, 24.54], [1.138, 0.1, 20.384], [8.85, 8.988, 19.244], [8.581, 8.848, 24.588], [6.192, 3.64, 20.405], [6.18, 3.602, 22.575], [3.709, 8.779, 19.268], [3.4, 1.508, 18.419], [6.48, 7.115, 20.524], [7.432, 3.6, 24.161], [3.335, 8.853, 24.584], [6.139, 8.851, 24.529], [4.771, 8.852, 23.054], [8.0, 7.133, 19.117], [10.023, 8.85, 23.065], [3.334, 1.85, 24.584], [0.054, 5.32, 20.916], [3.651, 3.6, 22.767], [9.578, 8.503, 17.284], [2.291, 10.152, 18.636], [2.762, 6.924, 19.481], [3.656, 7.1, 22.774], [8.158, 2.108, 17.243], [4.771, 1.852, 23.054], [7.435, 0.098, 24.161], [0.89, 1.851, 24.542], [10.023, 1.851, 23.066], [2.185, 3.598, 24.164], [6.232, 0.182, 20.437], [10.208, 0.155, 18.862], [8.904, 7.103, 22.769], [6.134, 5.35, 24.532], [2.185, 7.1, 24.165], [6.182, 7.098, 22.573], [0.934, 7.102, 22.581], [4.958, 3.168, 18.578], [3.654, 0.102, 22.768], [5.093, 1.924, 20.984], [4.799, 0.059, 19.047], [2.189, 0.099, 24.166], [7.252, 4.482, 18.579], [8.959, 5.342, 19.422], [9.977, 3.533, 18.968], [10.273, 1.781, 20.89], [4.685, 1.782, 16.721], [0.887, 5.354, 24.533], [5.028, 5.33, 20.807], [8.577, 5.352, 24.584], [4.768, 5.349, 23.056], [7.236, 5.172, 16.632], [6.139, 1.852, 24.528], [4.994, 8.79, 20.934], [2.286, 1.766, 20.243], [8.89, 1.716, 19.032], [7.63, 5.292, 20.916], [8.907, 0.1, 22.775], [0.933, 0.099, 22.585], [6.182, 0.099, 22.575], [1.191, 7.241, 20.551], [10.019, 5.353, 23.06], [8.781, 2.643, 16.158], [8.949, 7.823, 13.02], [0.066, 6.807, 18.914], [0.769, 10.422, 16.639], [10.3, 7.574, 13.17], [9.931, 4.03, 13.993], [2.702, 2.01, 13.278], [0.971, 6.712, 16.396], [2.624, 3.273, 14.02], [0.188, 6.711, 14.189], [5.125, 5.518, 14.251], [5.032, 7.446, 17.417], [9.997, 2.241, 15.741], [8.206, 3.75, 15.508], [5.192, 2.933, 17.161], [8.425, 5.339, 12.663], [5.24, 2.113, 13.737], [1.489, 3.751, 14.527], [5.372, 7.338, 18.804], [0.842, 7.482, 15.206], [5.534, 6.476, 16.605], [1.994, 1.741, 17.127], [7.635, 0.022, 18.898], [3.823, 3.849, 14.173], [7.401, 6.307, 14.834], [3.953, 5.288, 18.696], [1.041, 3.639, 16.826]]}, "structure_after_r2SCAN": {"cell_angstrom": [10.5, 10.5, 30.0], "elements": "O O O O Si O Si O O O O O Si O O Si Si Si O Si Si O O O Si O Si O O Si O O O Si O O O O O Si Si O O Si O O O O O Si Si O O O O O O Si Si O Si O O O Si Si O O Si O O Si O O Hf Hf O O O O O O O O O Hf Hf O Hf O Hf Hf Hf Hf O O Hf O Hf O O O O O O O O Hf Hf O Hf Hf Hf O O O Hf O O O O O O Hf O Hf O O O O O O Hf Hf O O O Hf O O O O Hf Hf B O O Ca B Ca O O B O Ca B O O B O Ca O O B O O O O O Ca Ca", "tags": "101100001101111010111001000011101101111100010001011101000000111001010010112112121122211212111222212212111212222211222221211211111212212111122212111111111111111111111111111", "positions_angstrom": [[2.646, 7.976, 10.461], [8.443, 6.073, 7.953], [6.362, 6.955, 12.602], [5.856, 0.547, 12.303], [9.724, 2.888, 8.435], [2.887, 0.908, 8.139], [4.263, 3.494, 7.107], [10.034, 6.24, 5.944], [0.651, 9.495, 10.202], [0.392, 1.469, 12.021], [4.219, 4.968, 6.44], [9.699, 6.332, 10.348], [3.576, 1.733, 9.372], [4.52, 6.273, 10.758], [1.335, 8.47, 14.933], [7.697, 0.242, 5.964], [9.917, 2.482, 11.243], [8.454, 5.959, 6.32], [6.193, 3.896, 12.601], [0.313, 5.127, 10.233], [7.826, 6.59, 13.312], [3.634, 6.554, 8.302], [2.22, 6.694, 6.138], [8.567, 2.786, 12.088], [1.938, 1.7, 7.053], [7.77, 4.581, 5.73], [6.352, 8.117, 6.224], [4.83, 7.526, 6.08], [7.068, 7.017, 10.107], [5.695, 10.366, 10.904], [7.645, 4.554, 10.236], [3.028, 2.708, 6.351], [8.914, 8.71, 9.002], [8.235, 5.986, 9.589], [8.655, 2.882, 7.247], [9.468, 2.0, 9.77], [5.192, 8.776, 11.033], [4.22, 7.813, 16.865], [2.534, 1.966, 10.601], [7.551, 4.079, 11.824], [7.491, 9.409, 8.608], [9.236, 10.458, 5.521], [0.541, 7.594, 8.038], [1.64, 8.9, 11.315], [6.641, 9.567, 5.492], [3.904, 3.24, 8.699], [10.012, 4.357, 9.069], [6.997, 10.083, 9.969], [6.643, 8.289, 7.807], [3.163, 6.569, 9.861], [5.789, 7.291, 11.073], [2.338, 10.171, 12.018], [7.672, 0.173, 7.599], [0.719, 8.026, 12.28], [0.144, 10.117, 7.806], [0.609, 8.67, 5.637], [5.844, 3.1, 6.936], [0.024, 8.908, 8.886], [0.727, 7.261, 6.438], [7.322, 1.73, 5.412], [10.284, 6.592, 17.032], [0.235, 3.952, 11.391], [1.868, 5.56, 10.072], [1.306, 0.767, 5.881], [0.179, 10.134, 6.175], [2.025, 1.272, 11.985], [0.671, 2.4, 7.854], [9.406, 5.213, 16.883], [3.73, 6.478, 6.704], [7.495, 7.1, 5.678], [4.752, 0.787, 9.902], [7.357, 3.101, 6.319], [7.655, 1.57, 20.077], [2.428, 8.495, 20.518], [7.599, 6.613, 23.848], [1.158, 2.948, 20.097], [2.264, 3.671, 18.679], [8.747, 1.363, 24.276], [6.022, 3.234, 16.026], [9.073, 3.114, 22.463], [7.628, 8.41, 20.454], [10.388, 8.357, 20.502], [3.496, 4.86, 24.274], [1.099, 3.11, 22.27], [1.06, 8.362, 24.229], [1.291, -0.38, 20.068], [9.0, 8.476, 18.924], [8.748, 8.361, 24.276], [6.349, 3.137, 20.104], [6.348, 3.115, 22.263], [3.86, 8.313, 18.934], [3.538, 1.017, 18.127], [6.615, 6.623, 20.212], [7.599, 3.113, 23.85], [3.502, 8.367, 24.272], [6.306, 8.364, 24.217], [4.938, 8.365, 22.743], [8.087, 6.617, 18.764], [10.19, 8.364, 22.754], [3.502, 1.364, 24.272], [0.202, 4.863, 20.602], [3.818, 3.113, 22.455], [9.579, 8.021, 16.91], [2.458, 9.71, 18.313], [2.873, 6.477, 19.117], [3.823, 6.614, 22.463], [8.505, 1.562, 16.872], [4.938, 1.365, 22.742], [7.602, -0.388, 23.849], [1.058, 1.365, 24.231], [10.19, 1.364, 22.755], [2.352, 3.112, 23.853], [6.394, -0.307, 20.118], [10.367, -0.352, 18.536], [9.071, 6.616, 22.458], [6.302, 4.864, 24.22], [2.352, 6.613, 23.854], [6.349, 6.612, 22.261], [1.101, 6.616, 22.269], [5.104, 2.681, 18.251], [3.822, -0.384, 22.456], [5.237, 1.437, 20.66], [4.979, -0.431, 18.72], [2.357, -0.387, 23.854], [7.43, 3.953, 18.289], [9.116, 4.872, 19.142], [10.124, 3.058, 18.686], [10.412, 1.278, 20.571], [4.786, 1.276, 16.401], [1.054, 4.868, 24.221], [5.184, 4.839, 20.496], [8.744, 4.866, 24.272], [4.936, 4.863, 22.745], [7.382, 4.661, 16.382], [6.306, 1.366, 24.216], [5.146, 8.303, 20.614], [2.426, 1.304, 19.935], [9.06, 1.216, 18.732], [7.792, 4.814, 20.617], [9.075, -0.387, 22.463], [1.1, -0.388, 22.274], [6.35, -0.388, 22.263], [1.339, 6.783, 20.238], [10.186, 4.866, 22.748], [9.061, 2.192, 15.792], [8.947, 7.747, 13.06], [0.125, 6.468, 18.633], [0.811, 10.197, 16.259], [10.3, 7.484, 13.1], [10.081, 4.027, 13.834], [2.737, 1.947, 13.253], [1.138, 6.399, 16.167], [2.729, 3.179, 14.005], [0.249, 6.524, 14.007], [5.116, 5.416, 14.064], [5.126, 6.884, 17.138], [10.268, 1.852, 15.318], [8.441, 3.335, 15.245], [5.375, 2.386, 16.869], [8.443, 5.274, 12.564], [5.411, 1.94, 13.939], [1.61, 3.758, 14.444], [5.489, 6.848, 18.512], [1.017, 7.214, 15.017], [5.496, 5.768, 16.43], [2.105, 1.399, 16.903], [7.802, -0.461, 18.596], [3.949, 3.655, 14.274], [7.45, 6.078, 14.778], [4.093, 4.814, 18.422], [1.136, 3.304, 16.653]]}, "run_times": ["melt and quench of 2 cells with the learned potential PET-MAD, 64 runs (171 atoms): 2,069 to 6,524 s each on 4 vCPUs (AMD EPYC, Intel Xeon).", "r²SCAN relaxation, 128 runs (171 atoms): 123 to 849 s each on 16 vCPUs (AMD EPYC, Intel Xeon).", "HSE06 single point, 4 runs (171 atoms): 473 to 707 s each on 16 vCPUs (AMD EPYC)."]}